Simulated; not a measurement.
{"formula": "Li2Rh", "space_group": "P6/mmm", "property": "electric field gradients and quadrupole couplings", "method": {"name": "r²SCAN", "program": "dft", "known_error": "In our tests on 74 crystals, 83 quadrupole couplings of various elements lay typically 10% from the measured ones, and within 25% four times in five, though small ones can be far off."}, "notes": ["The gradients are for atoms at rest. Vzz is the tensor's principal value of largest size. A coupling is the size of eQVzz/h, for the isotope's tabulated quadrupole moment Q (Stone, IAEA, INDC(NDS)-0833, 2021)."], "caution": "Some of these results are doubtful; see the notes after them.", "values": {"sites": {"Li": {"Vzz_1e21_V_per_m2": 0.12, "asymmetry": 0.0, "Vzz_axis": "along c (towards a neighbouring Li)", "isotope": "7Li", "quadrupole_coupling_size_MHz": 0.114, "highest_NQR_line_MHz": 0.057}, "Rh": {"Vzz_1e21_V_per_m2": 16.4, "asymmetry": 0.0}}}, "structure": {"cell": {"a": 4.335, "c": 2.441}, "sites": [["Li", "2c", "1/3", "2/3", 0], ["Rh", "1b", 0, 0, 0.5]], "relaxed_in": "r²SCAN", "starting_structure": "a calculated one, made by putting other elements into a structure from the Materials Project or the Crystallography Open Database and relaxing it with the learned potential PET-OMat"}, "ground_state": {"method": "r²SCAN", "program": "dft", "energy_above_hull_meV_per_atom": 25, "magnetic_order": "none"}, "notes_on_the_results": {"notes": ["At Rh, a coarser mesh of k-points may change the gradient by up to a quarter, or by 0.04 × 10²¹ V/m² where it is small.", "The remaining notes are on the crystal's structure and ground state.", "An estimate puts this formula's other structure higher. It rests on a stored DFT result in the DFT code's r²SCAN+rVV10, shifted by a fit to the scale of the DFT code's r²SCAN. Only the shift depends on a structure that a learned potential relaxed."]}, "run_times": {"this_property": ["r²SCAN single point with electric field gradients (3 atoms, 31,096 k-points): 48 s on 16 vCPUs (Intel Xeon).", "r²SCAN single point with electric field gradients (3 atoms, 11,913 k-points): 8 s on 4 vCPUs (Intel Xeon).", "Together these used 13 vCPU-minutes."]}}